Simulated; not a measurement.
{"formula": "CeRh3", "space_group": "Pm-3m", "property": "relaxed structure and ground state", "method": {"name": "OFR2", "program": "VASP 6.6.1", "in_general": "The crystal is relaxed with density functional theory in VASP, a plane-wave PAW code, using OFR2, a meta-GGA functional that takes the density's Laplacian in place of the orbitals' kinetic energy, with spin. DFT starts from a learned potential's guess (PET-MAD or PET-OMat) where that lies near the starting structure, and from the starting structure too where the guess goes far. A few collinear magnetic orders are tried wherever a moment survives, and the relaxation keeps the starting symmetry unless such an order lowers it. All this is at 0 K, for perfectly ordered crystals, without zero-point energy, spin–orbit coupling, a Hubbard U or long-range dispersion forces. VASP gives the energies, forces and stresses, and our own optimiser moves the atoms and the cell, with the stress corrected for the finite cutoff. In our tests 14 of 17 magnets with up to four atoms gave a result, for 4 to 38 core-hours each, and most larger ones hadn't after three hours on 16 CPUs. Its stress missed its energy's slope by enough to move the volumes of elemental H, Mn and Fe by 4 to 5%, and its forces on Zr were noisy by up to 0.08 eV/Å. Two elements that it doesn't take here converged in it to energies that seem too low by over 0.1 eV per atom, and a compound could do the same.", "caveats": ["In our tests this functional took one or more elements, which it isn't run on, to energies that seem too low by over 0.1 eV per atom. A compound could do the same."]}, "structure": {"cell": {"a": 4.01}, "sites": [["Ce", "1a", 0, 0, 0], ["Rh", "3c", 0, 0.5, 0.5]], "relaxed_in": "OFR2", "starting_structure": "a measured one from the Crystallography Open Database", "before_relaxation": {"space_group": "Pm-3m", "cell": {"a": 4.023}, "sites": [["Ce", "1a", 0, 0, 0], ["Rh", "3c", 0, 0.5, 0.5]]}}, "values": {"volume_Å3_per_atom": 16.12, "density_g_per_cm3": 11.56, "formation_energy_eV_per_atom": -0.601, "band_gap_eV": 0.0, "magnetic_order": "none"}, "measured": ["Measured at an unlisted temperature: a = 4.023 Å (Harris et al., Journal of the Less-Common Metals 29, 299, 1972; COD 1524497). The relaxed volume is 1.0% smaller."], "notes_on_the_results": {"notes": ["Relaxed CeRh₃: space group Pm-3m, 4 atoms in the primitive cell, 16.12 Å³ per atom, 11.56 g/cm³", "Neighbours: Ce has 12 Rh at 2.84 Å [cuboctahedron]. Rh has 4 Ce at 2.84 Å and 8 Rh at 2.84 Å [cuboctahedron].", "Formation energy: −0.601 eV per atom, from fcc Ce (space group Fm-3m) and fcc Rh (space group Fm-3m).", "Ce's 4f electrons are in the valence. Functionals often place such levels poorly, and we haven't tested OFR2 on them.", "Magnetism: no moments. No lower state came from starting with parallel spins.", "Band gap (OFR2): none, so it is a metal. The density of states at the Fermi level, averaged over about 0.1 eV, is 0.80 per eV per atom."]}, "run_times": {"this_calculation": ["VASP, OFR2 single point, 3 runs (4 atoms, light settings): from 56 s (5×5×5 k-mesh, spin-polarised) to 2.7 min (500 k-points) on 4 vCPUs, summing to 6.1 min.", "The learned potential PET-OMat, finite-difference Hessian to precondition DFT's relaxation, 2 runs (4 atoms): 9 s each on 4 vCPUs (AMD EPYC).", "VASP, OFR2 relaxation (4 atoms, 500 k-points, 3 steps): 4.4 min on 4 vCPUs (AMD EPYC).", "VASP, OFR2 relaxation (4 atoms, 13×13×13 k-mesh, 3 steps): 3.0 min on 16 vCPUs (AMD EPYC).", "VASP, OFR2 single point with band energies (4 atoms, 686 k-points, bands at 100 k-points): 3.5 min on 4 vCPUs (AMD EPYC).", "Together these used 1.8 vCPU-hours."]}}